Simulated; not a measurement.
{"formula": "HfZrCo4B4", "space_group": "P4/mmm", "property": "electric field gradients and quadrupole couplings", "method": {"name": "r²SCAN", "program": "dft", "known_error": "In our tests on 74 crystals, 83 quadrupole couplings of various elements lay typically 10% from the measured ones, and within 25% four times in five, though small ones can be far off."}, "notes": ["The gradients are for atoms at rest. Vzz is the tensor's principal value of largest size. A coupling is the size of eQVzz/h, for the isotope's tabulated quadrupole moment Q (Stone, IAEA, INDC(NDS)-0833, 2021). A site's number counts its element's sites in the structure's order.", "Spin–orbit coupling is left out, which can move the gradients at and beside Hf. In our tests it moved some heavy elements' by next to nothing, and Bi's in Bi₂Se₃ by over half.", "The remaining notes are on the crystal's structure and ground state.", "r²SCAN puts the magnetic metals Cr, Fe and Co too low in energy beside many of their compounds, so one that has been made can seem unstable, most of all where that element is among its competing phases."], "caution": "Some of these results are doubtful; see the notes after them.", "structure": {"cell": {"a": 3.449, "c": 8.497}, "sites": [["Hf", "1a", 0, 0, 0], ["Zr", "1d", 0.5, 0.5, 0.5], ["Co", "4i", 0, 0.5, 0.2484], ["B", "2g", 0, 0, 0.3798], ["B", "2h", 0.5, 0.5, 0.1163]], "relaxed_in": "r²SCAN", "starting_structure": "a calculated one, made by putting other elements into a structure from the Materials Project or the Crystallography Open Database and relaxing it with the learned potential PET-OMat"}, "values": {"sites": {"Hf": {"Vzz_1e21_V_per_m2": -19.2, "asymmetry": 0.0, "isotope": "177Hf", "quadrupole_coupling_size_MHz": 1565, "highest_NQR_line_MHz": 335}, "Zr": {"Vzz_1e21_V_per_m2": -7.07, "asymmetry": 0.0, "isotope": "91Zr", "quadrupole_coupling_size_MHz": 30.1, "highest_NQR_line_MHz": 9.03}, "Co": {"Vzz_1e21_V_per_m2": 0.93, "asymmetry": 0.07, "isotope": "59Co", "quadrupole_coupling_size_MHz": 9.46, "highest_NQR_line_MHz": 2.03}, "B1": {"Vzz_1e21_V_per_m2": 0.43, "asymmetry": 0.0, "Vzz_axis": "along c (towards a neighbouring B)", "isotope": "11B", "quadrupole_coupling_size_MHz": 0.422, "highest_NQR_line_MHz": 0.211}, "B2": {"Vzz_1e21_V_per_m2": 0.26, "asymmetry": 0.0, "Vzz_axis": "along c (towards a neighbouring B)", "isotope": "11B", "quadrupole_coupling_size_MHz": 0.251, "highest_NQR_line_MHz": 0.126}}}, "ground_state": {"method": "r²SCAN", "program": "dft", "energy_above_hull_meV_per_atom": 19, "magnetic_order": "none"}, "notes_on_the_results": {"notes": ["By Löwdin's projections, B1's p orbital along the axis of Vzz holds 0.87 electrons, and the two across it 0.96 each on average; B2's p orbital along the axis of Vzz holds 0.88 electrons, and the two across it 0.95 each on average. These counts move charge from anions to cations, so they compare only between sites with like neighbours, and to about 0.03 electron. In our tests an imbalance of under 0.2 electron followed the gradient poorly.", "At Hf, Zr and Co, a coarser mesh of k-points may change the gradient by up to a quarter, or by 0.04 × 10²¹ V/m² where it is small."]}, "run_times": {"this_property": ["r²SCAN single point with electric field gradients (10 atoms, 3,888 k-points): 19 s on 16 vCPUs (AMD EPYC).", "r²SCAN single point with electric field gradients (10 atoms, 1,960 k-points): 28 s on 4 vCPUs (AMD EPYC).", "r²SCAN single point (10 atoms, 784 k-points): 22 s on 4 vCPUs (AMD EPYC).", "Together these used 8.4 vCPU-minutes."]}}